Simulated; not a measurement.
{"formula": "Ir2B", "space_group": "Fdd2", "property": "relaxed structure and formation energy", "method": {"name": "r²SCAN", "program": "our DFT code", "known_error": "On alloys and other crystals with few anions or none in our tests, it missed measured formation enthalpies by 0.05 eV per atom and volumes by 1.5% on average. Its competing phases and elements may have used any of our builds. Put on one zero, their energies agreed within 0.13 meV per atom in nine of ten, but about one magnetic run in fifty ended in another state."}, "notes": ["A learned potential took the relaxation's first steps, and DFT finished it. No distortion of lower symmetry was looked for, except any that an order of spins or orbitals brings, so the crystal may be unstable against one.", "The values with spin–orbit coupling rest on a further run, with no atom moved. All the others leave it out. In our tests on six compounds, our DFT code and VASP differed by 0.01 eV per atom on average in the coupling's effect on the formation energy.", "The hull is built from a list of measured and predicted phases of these elements, in the same method. Most of those were relaxed by a learned potential and then loosely by DFT, which in a few left the potential's cell as it was.", "In our tests the cohesive energies of 22 transition metals missed by 0.4 eV per atom on average, and a compound carries its elements' errors in proportion.", "The states at the Fermi level are averaged over about 0.1 eV.", "A label such as Ir1 counts that element's sites, in the structure's order.", "The formation energy is relative to fcc Ir and α-rhombohedral B."], "structure": {"cell": {"a": 8.612, "b": 10.273, "c": 6.616}, "sites": [["Ir", "16b", 0.0158, 0.1307, 0], ["Ir", "16b", 0.0651, 0.1145, 0.5737], ["B", "16b", 0.0475, 0.2263, 0.2825]], "relaxed_in": "r²SCAN", "before_relaxation": {"source": "a calculated one from the Alexandria database", "space_group": "Fdd2", "cell": {"a": 8.746, "b": 10.226, "c": 6.678}, "sites": [["Ir", "16b", 0.0193, 0.1317, 0], ["Ir", "16b", 0.0726, 0.1121, 0.578], ["B", "16b", 0.0515, 0.2236, 0.2855]]}}, "values": {"formation_energy_eV_per_atom": -0.117, "energy_above_hull_meV_per_atom": 86, "cohesive_energy_eV_per_atom": 6.93, "band_gap_eV": 0.0, "states_at_fermi_level_per_eV_per_atom": 0.84, "unenhanced_sommerfeld_coefficient_mJ_per_K2_per_mol_of_atoms": 1.99, "density_g_per_cm3": 17.94, "volume_Å3_per_atom": 12.19, "magnetic_order": "none", "formation_energy_with_spin_orbit_eV_per_atom": -0.101, "band_gap_with_spin_orbit_eV": 0.0, "states_at_fermi_level_with_spin_orbit_per_eV_per_atom": 0.8, "dimensions_of_bonding": 3, "is_polar": true, "nearest_neighbours_Å": {"Ir–B": 2.13}, "neighbours": {"Ir1": "4 B (2 at 2.13, 1 at 2.19 and 1 at 2.27 Å) and 8 Ir at 2.70 to 3.04 Å", "Ir2": "3 B (1 at 2.22, 1 at 2.25 and 1 at 2.35 Å) and 8 Ir at 2.61 to 3.04 Å", "B": "7 Ir at 2.13 to 2.35 Å"}, "lowest_mixture_of_other_formulas": [{"formula": "Ir4B3", "space_group": "Fmm2", "share_of_atoms": 0.778, "formation_energy_eV_per_atom": -0.26, "structure_is_from": "our own calculations"}, {"formula": "Ir", "share_of_atoms": 0.222}], "energy_above_that_mixture_meV_per_atom": 85}, "notes_on_the_results": {"notes": ["The crystal lies 86 meV per atom above another structure of this formula, one from our own calculations in space group P2_1/m. That structure has a formation energy of −0.202 eV per atom and 12.4 Å³ per atom, and is listed with 6 atoms in its primitive cell. On its own mesh of k-points, that structure's gap is zero in r²SCAN.", "No lower state came from starting with parallel or opposed spins."]}, "run_times": {"relaxation_and_ground_state": ["The learned potential PET-MAD, first guess at the structure, which DFT may not use (12 atoms): 15 s on 4 vCPUs (AMD EPYC).", "Our DFT code, r²SCAN single point, 8 runs (12 atoms): from 13 s (245 k-points, light settings) to 33 s (576 k-points) on 4 vCPUs (AMD EPYC), summing to 3.1 min.", "Our DFT code, r²SCAN single point, 9 runs (spin-polarised, light settings): from 10 s (12 atoms, 245 k-points) to 35 s (24 atoms, 128 k-points) on 16 vCPUs (AMD EPYC), summing to 2.5 min.", "Our DFT code, r²SCAN relaxation (12 atoms, 288 k-points, 8 steps): 21 s on 16 vCPUs (AMD EPYC).", "Our DFT code, r²SCAN single point with band energies (12 atoms, 7×7×7 k-mesh, bands at 254 k-points): 19 s on 16 vCPUs (AMD EPYC).", "Our DFT code, r²SCAN single point with density of states (12 atoms, 189 k-points, 1,512-point k-mesh for the density of states): 17 s on 16 vCPUs (AMD EPYC).", "Our DFT code, r²SCAN+SOC single point with density of states (12 atoms, 189 k-points, 1,512-point k-mesh for the density of states): 48 s on 16 vCPUs (AMD EPYC).", "Together these used 81 vCPU-minutes."]}}